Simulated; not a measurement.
{"formula": "Na3Li3Fe2F12", "space_group": "Ia-3d", "property": "band gap", "method": {"name": "HSE06, without phonons or spin–orbit coupling", "program": "dft", "known_error": "In our tests on 44 magnetic insulators of 3d metals, HSE06 missed the measured gap, mostly an edge of absorption, by 0.7 eV on average, and was usually too wide."}, "notes": ["Excitations within a partly filled d shell can absorb light far below this gap.", "The remaining notes are on the crystal's structure and ground state.", "r²SCAN+U can choose the wrong magnetic order, or give one to a crystal that really has none."], "caution": "The crystal's structure or ground state is in some doubt; see the notes after the results.", "structure": {"cell": {"a": 12.309}, "sites": [["Na", "24c", 0.125, 0, 0.25], ["Li", "24d", 0.375, 0, 0.25], ["Fe", "16a", 0, 0, 0], ["F", "96h", 0.0303, 0.0505, 0.6464]], "relaxed_in": "r²SCAN+U (U = 2.5 eV on Fe)", "starting_structure": "a measured one from the Crystallography Open Database"}, "values": {"band_gap_eV": 5.41, "gap_type": "direct", "valence_top_at": "Γ", "conduction_bottom_at": "Γ", "least_direct_gap_eV": 5.41, "sizes_of_the_largest_moments_within_atomic_spheres_μB": {"Fe": 4.14}}, "ground_state": {"method": "r²SCAN+U", "program": "dft", "energy_above_hull_meV_per_atom": 0, "band_gap_eV": 4.07, "magnetic_order": "antiferromagnetic", "kind_of_order_is_decided_in_this_method": false}, "notes_on_the_results": {"notes": ["The valence bands are as high at N, to within 0.01 eV.", "The remaining notes are on the crystal's structure and ground state.", "The magnetic order is undecided, since the lowest states are too close to rank with confidence.", "The gap depends on the order: in r²SCAN+U and on the same k-points, another state, with a net moment of 2.5 μB per formula unit, has a gap that is 0.09 eV narrower."]}, "run_times": {"this_property": ["HSE06 single point (80 atoms, 2×2×2 k-mesh, spin-polarised): 54 s on 32 vCPUs (AMD EPYC)."]}}